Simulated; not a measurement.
{"material": "amorphous HfSiO₄ on monolayer MoS₂", "family": "amorphous insulators on monolayer channels", "design": {"channel": "MoS2", "host": "Hf", "guest": "Si", "share": 0.5, "nitrogen": 0}, "what": "one cell of amorphous HfSiO₄", "formula": "Hf18O72Si18", "method": "Quenched from the melt with the learned potential PET-MAD, which also gave the vibrations, and relaxed with its cell in r²SCAN (our DFT code). The gap with vibrations is from one snapshot, so its difference from the gap at rest is noisy. A gap is at Γ. It passes over one filled level for every 20 anions, and up to as many empty ones that are spread over fewer than ten atoms. The optical permittivity is from r²SCAN in VASP.", "check_against_measurements": {"summary": "This method failed its check, against 20 barriers for holes by photoemission on MoS₂ and WS₂ of one or more layers. A change of insulator was 1.31 eV off (root mean square), where 0.5 was allowed and predicting no change gives 1.28. The values were 1.0 eV off, and the worst, one each of TiO₂ and ZnO, 2.5 eV. Three changes of channel on silica were 0.95 eV off, against 0.57. Six conduction edges by internal photoemission were from 0.4 eV too low to 1.4 eV too high. These figures are from before hydrogen was tethered to the anions in the melt. The channel's gap, which the barrier for electrons subtracts, is unchecked, as are the density, the permittivity and the bonds.", "properties": {}}, "caveats": ["By our own rule, a cell is partly crystallised if its cations' strongest Bragg peak is over half a perfect crystal's. Glassy ones have 0.15 to 0.4 of it, and some lie between.", "The hybrid's gaps of these glasses can miss those of real films by about 2 eV either way. Silica's is 9.9 eV against a measured 8.9 (Afanas'ev and Stesmans, 2000)."], "quench_ps": 13.8, "partly_crystallised": false, "density_g_cm3": 5.183, "optical_permittivity_zz": 2.958, "gap_ev": {"r2scan": 5.053, "hse06": 6.194, "dielectric_dependent_pbe0": 7.832, "dielectric_dependent_pbe0_with_vibrations": 7.375}, "cations": {"Hf": {"anions_around": 6.0, "median_bond_angstrom": 2.088}, "Si": {"anions_around": 4.0, "median_bond_angstrom": 1.626}}, "largest_force_left_ev_angstrom": 0.03, "structure_from_learned_potential": {"lattice_angstrom": [[11.554, 0.0, 0.0], [0.0, 11.554, 0.0], [0.0, 0.0, 11.554]], "sites_fractional": [["O", 0.9206, 0.5626, 0.9309], ["Hf", 0.7049, 0.9215, 0.5319], ["O", 0.3959, 0.328, 0.7177], ["O", 0.0589, 0.6427, 0.7699], ["Si", 0.5699, 0.296, 0.3676], ["Hf", 0.1329, 0.122, 0.015], ["O", 0.0311, 0.4807, 0.6139], ["O", 0.5866, 0.4111, 0.4463], ["Hf", 0.4958, 0.3344, 0.0744], ["O", 0.2969, 0.6906, 0.0937], ["O", 0.0067, 0.9252, 0.4914], ["O", 0.2517, 0.8282, 0.7125], ["Si", 0.789, 0.5476, 0.8813], ["O", 0.6797, 0.4081, 0.1404], ["O", 0.5228, 0.3632, 0.909], ["O", 0.9923, 0.1346, 0.4069], ["Hf", 0.1648, 0.8716, 0.5671], ["Hf", 0.2255, 0.8638, 0.0916], ["O", 0.3125, 0.8764, 0.9279], ["O", 0.3003, 0.6536, 0.8679], ["O", 0.6317, 0.6387, 0.2046], ["O", 0.6873, 0.9605, 0.7355], ["O", 0.9619, 0.2525, 0.6265], ["O", 0.4089, 0.0681, 0.7763], ["O", 0.768, 0.7902, 0.6302], ["Hf", 0.2622, 0.1616, 0.7043], ["Si", 0.0075, 0.665, 0.8951], ["O", 0.5021, 0.752, 0.3573], ["O", 0.9347, 0.7834, 0.9065], ["O", 0.786, 0.4253, 0.8173], ["O", 0.1583, 0.3998, 0.2322], ["O", 0.2379, 0.5525, 0.6567], ["O", 0.4954, 0.5219, 0.0893], ["Si", 0.4601, 0.7426, 0.4866], ["Si", 0.5249, 0.3608, 0.7705], ["Si", 0.907, 0.0706, 0.8495], ["O", 0.817, 0.165, 0.8046], ["O", 0.1996, 0.4921, 0.0052], ["O", 0.3373, 0.8205, 0.483], ["O", 0.8817, 0.9826, 0.2181], ["Si", 0.106, 0.597, 0.6453], ["O", 0.4528, 0.6199, 0.5525], ["Hf", 0.801, 0.8429, 0.798], ["O", 0.4227, 0.0069, 0.3767], ["O", 0.5369, 0.4951, 0.7132], ["O", 0.3304, 0.8445, 0.2394], ["O", 0.3564, 0.5743, 0.2894], ["O", 0.5061, 0.7945, 0.0694], ["Si", 0.6345, 0.5443, 0.1058], ["Hf", 0.9411, 0.8799, 0.0649], ["O", 0.0901, 0.1181, 0.2081], ["Si", 0.3279, 0.9066, 0.3624], ["Si", 0.4561, 0.0849, 0.49], ["Hf", 0.3728, 0.4691, 0.61], ["O", 0.4854, 0.1697, 0.0487], ["O", 0.7788, 0.4691, 0.3398], ["Si", 0.1911, 0.3835, 0.092], ["Si", 0.2364, 0.6246, 0.9885], ["O", 0.092, 0.9493, 0.0031], ["Hf", 0.5229, 0.9455, 0.743], ["O", 0.1107, 0.6935, 0.9879], ["O", 0.1774, 0.3007, 0.6462], ["Si", 0.6072, 0.8753, 0.02], ["Si", 0.7671, 0.3643, 0.2473], ["O", 0.3439, 0.1229, 0.5585], ["O", 0.023, 0.1358, 0.8855], ["O", 0.2806, 0.031, 0.0893], ["Si", 0.766, 0.8925, 0.228], ["Hf", 0.7882, 0.2994, 0.7058], ["O", 0.1017, 0.7101, 0.5625], ["O", 0.4775, 0.3287, 0.266], ["Hf", 0.0345, 0.265, 0.2915], ["O", 0.6667, 0.9357, 0.1354], ["O", 0.8565, 0.9866, 0.9513], ["O", 0.7863, 0.3771, 0.5505], ["Si", 0.7184, 0.4625, 0.4676], ["Hf", 0.6264, 0.6509, 0.6565], ["O", 0.6903, 0.2612, 0.3045], ["Hf", 0.0332, 0.9852, 0.3179], ["Hf", 0.3935, 0.0609, 0.959], ["Hf", 0.3253, 0.4174, 0.3021], ["O", 0.1422, 0.0418, 0.6441], ["O", 0.7023, 0.5875, 0.5256], ["O", 0.2556, 0.158, 0.8936], ["O", 0.5425, 0.9681, 0.9295], ["Hf", 0.459, 0.6888, 0.1994], ["O", 0.7517, 0.6469, 0.7863], ["O", 0.3254, 0.3463, 0.1132], ["Si", 0.3293, 0.7846, 0.8203], ["O", 0.3337, 0.3925, 0.4663], ["O", 0.559, 0.7996, 0.5732], ["O", 0.6192, 0.277, 0.7138], ["O", 0.0786, 0.8599, 0.1958], ["Hf", 0.9645, 0.0746, 0.58], ["O", 0.9246, 0.9774, 0.7402], ["O", 0.1003, 0.2901, 0.053], ["O", 0.7024, 0.5652, 0.9876], ["O", 0.8312, 0.7858, 0.1616], ["O", 0.7999, 0.0591, 0.5459], ["O", 0.8921, 0.317, 0.2144], ["O", 0.6962, 0.8148, 0.9315], ["Si", 0.0616, 0.3458, 0.5795], ["O", 0.465, 0.7842, 0.7776], ["O", 0.5443, 0.0106, 0.5704], ["O", 0.7271, 0.8897, 0.3624], ["O", 0.1985, 0.9495, 0.3966], ["O", 0.0735, 0.3428, 0.4401], ["O", 0.5291, 0.1915, 0.4441]]}, "structure_after_r2scan": {"lattice_angstrom": [[11.872, -0.118, -0.115], [-0.118, 11.679, 0.113], [-0.115, 0.113, 11.256]], "sites_fractional": [["O", 0.9243, 0.5609, 0.9319], ["Hf", 0.7005, 0.9271, 0.5349], ["O", 0.4049, 0.335, 0.7186], ["O", 0.0613, 0.6415, 0.769], ["Si", 0.577, 0.295, 0.3673], ["Hf", 0.1303, 0.1186, 0.0157], ["O", 0.0362, 0.4773, 0.6172], ["O", 0.6002, 0.4089, 0.4435], ["Hf", 0.4975, 0.3353, 0.0704], ["O", 0.2952, 0.6924, 0.0983], ["O", 0.0039, 0.9259, 0.4932], ["O", 0.2322, 0.8333, 0.7202], ["Si", 0.7932, 0.5461, 0.8852], ["O", 0.679, 0.4057, 0.1393], ["O", 0.5412, 0.3628, 0.9061], ["O", 0.9936, 0.134, 0.4056], ["Hf", 0.156, 0.8705, 0.5672], ["Hf", 0.2193, 0.8623, 0.0967], ["O", 0.3086, 0.8798, 0.935], ["O", 0.2956, 0.6616, 0.869], ["O", 0.6286, 0.6309, 0.2111], ["O", 0.6862, 0.9578, 0.7308], ["O", 0.9613, 0.2511, 0.6313], ["O", 0.4057, 0.0681, 0.7757], ["O", 0.7684, 0.7931, 0.6278], ["Hf", 0.2586, 0.1572, 0.6998], ["Si", 0.0078, 0.6644, 0.8938], ["O", 0.4967, 0.7552, 0.3532], ["O", 0.9329, 0.7781, 0.905], ["O", 0.7857, 0.4222, 0.8272], ["O", 0.1677, 0.3876, 0.2312], ["O", 0.2386, 0.5538, 0.6562], ["O", 0.5023, 0.5208, 0.0788], ["Si", 0.46, 0.7471, 0.4872], ["Si", 0.535, 0.364, 0.764], ["Si", 0.8985, 0.0679, 0.8534], ["O", 0.8094, 0.1607, 0.8094], ["O", 0.1975, 0.4968, 0.0062], ["O", 0.3426, 0.8255, 0.4888], ["O", 0.8839, 0.9774, 0.2184], ["Si", 0.1094, 0.5948, 0.644], ["O", 0.454, 0.6224, 0.5506], ["Hf", 0.7964, 0.8423, 0.8002], ["O", 0.4146, 0.0146, 0.3724], ["O", 0.5477, 0.4979, 0.7072], ["O", 0.321, 0.8472, 0.2439], ["O", 0.3649, 0.5628, 0.2839], ["O", 0.506, 0.7949, 0.071], ["Si", 0.637, 0.5422, 0.1067], ["Hf", 0.9423, 0.8711, 0.0681], ["O", 0.088, 0.1193, 0.2063], ["Si", 0.3236, 0.911, 0.3665], ["Si", 0.4536, 0.0882, 0.4887], ["Hf", 0.3736, 0.4763, 0.6143], ["O", 0.4732, 0.1735, 0.0471], ["O", 0.7883, 0.4643, 0.3351], ["Si", 0.1981, 0.3814, 0.0869], ["Si", 0.2331, 0.6287, 0.9911], ["O", 0.0873, 0.9464, 0.0039], ["Hf", 0.5233, 0.954, 0.75], ["O", 0.1098, 0.695, 0.9903], ["O", 0.1754, 0.2972, 0.6493], ["Si", 0.6044, 0.8765, 0.0204], ["Si", 0.7704, 0.3594, 0.2442], ["O", 0.3444, 0.1278, 0.5542], ["O", 0.0097, 0.1345, 0.8959], ["O", 0.2734, 0.0292, 0.0936], ["Si", 0.7674, 0.8907, 0.2286], ["Hf", 0.7898, 0.3006, 0.7117], ["O", 0.1034, 0.7066, 0.5557], ["O", 0.4828, 0.3278, 0.2653], ["Hf", 0.0341, 0.265, 0.2892], ["O", 0.6703, 0.935, 0.1339], ["O", 0.8519, 0.9748, 0.9525], ["O", 0.7955, 0.3872, 0.5571], ["Si", 0.7278, 0.464, 0.4638], ["Hf", 0.6378, 0.6492, 0.6457], ["O", 0.6932, 0.2583, 0.3055], ["Hf", 0.0327, 0.9854, 0.3182], ["Hf", 0.3856, 0.0585, 0.9616], ["Hf", 0.3328, 0.4086, 0.3017], ["O", 0.1391, 0.0435, 0.6425], ["O", 0.7092, 0.5906, 0.5123], ["O", 0.2493, 0.1482, 0.8893], ["O", 0.539, 0.9744, 0.9356], ["Hf", 0.4631, 0.6819, 0.1975], ["O", 0.7565, 0.6438, 0.7851], ["O", 0.3307, 0.3524, 0.1048], ["Si", 0.32, 0.7939, 0.8224], ["O", 0.3389, 0.3932, 0.4717], ["O", 0.5644, 0.7969, 0.5712], ["O", 0.6245, 0.2819, 0.7054], ["O", 0.074, 0.8569, 0.2022], ["Hf", 0.962, 0.0761, 0.5806], ["O", 0.919, 0.9798, 0.7414], ["O", 0.1117, 0.2888, 0.0403], ["O", 0.7148, 0.5708, 0.9957], ["O", 0.8265, 0.7839, 0.164], ["O", 0.8019, 0.0602, 0.5419], ["O", 0.8913, 0.3125, 0.211], ["O", 0.683, 0.815, 0.9256], ["Si", 0.0609, 0.3437, 0.584], ["O", 0.4467, 0.8031, 0.7713], ["O", 0.5378, 0.0089, 0.5693], ["O", 0.7266, 0.8901, 0.3641], ["O", 0.1967, 0.9494, 0.4004], ["O", 0.0685, 0.342, 0.4404], ["O", 0.532, 0.1925, 0.4466]]}, "run_times": ["r²SCAN and HSE06 on the channel in our DFT code, 2 runs (3 to 12 atoms): 8 to 30 s each on 16 vCPUs (AMD EPYC, Intel Xeon).", "melt, quench and vibrations of the glass with PET-MAD, 6 runs (108 atoms): 848 to 2,033 s each on 4 vCPUs (AMD EPYC, Intel Xeon).", "r²SCAN relaxation of the glass in our DFT code, 6 runs (108 atoms): 125 to 521 s each on 16 vCPUs (AMD EPYC, Intel Xeon).", "levels of the glass in our DFT code, once with HSE06 and twice with dielectric-dependent PBE0, 6 runs (108 atoms): 339 to 556 s each on 16 vCPUs (AMD EPYC).", "melt and quench of the film with PET-MAD, 16 runs (132 atoms): 2,265 to 6,632 s each on 4 vCPUs (AMD EPYC).", "relaxation of the sheet on the film with PET-MAD and D3, 16 runs (168 atoms): 445 to 713 s each on 4 vCPUs (AMD EPYC).", "r²SCAN+rVV10 relaxation of the stack in our DFT code, 16 runs (168 atoms): 83 to 135 s each on 16 vCPUs (AMD EPYC, Intel Xeon)."]}